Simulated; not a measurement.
{"formula": "BaNi2Sn2", "space_group": "C2/m", "property": "electric field gradients and quadrupole couplings", "method": {"name": "r²SCAN", "program": "our DFT code", "known_error": "In our tests on 74 crystals, 83 quadrupole couplings of various elements lay typically 10% from the measured ones, and within 25% four times in five, though small ones can be far off."}, "notes": ["The gradients are for atoms at rest. Vzz is the tensor's principal value of largest size. A coupling is the size of eQVzz/h, for the isotope's tabulated quadrupole moment Q (Stone, IAEA, INDC(NDS)-0833, 2021).", "Spin–orbit coupling is left out, which can move the gradients at and beside Sn. In our tests it moved some heavy elements' by next to nothing, and Bi's in Bi₂Se₃ by over half.", "The gradient at Ni is less sure than the known error says. In our repeats of gradients over 0.3 × 10²¹ V/m² that passed our other checks, our DFT code's and VASP's sizes differed by over a quarter at 17 of 48 sites of Ni and 12 of 44 of Ir, against 4% of all others."], "caution": "Some of these results are doubtful; see the notes after them.", "structure": {"cell": {"a": 6.332, "b": 6.634, "c": 6.158, "beta": 115.34}, "sites": [["Ba", "2a", 0, 0, 0], ["Ni", "4h", 0, 0.1959, 0.5], ["Sn", "4i", 0.3756, 0, 0.6773]], "relaxed_in": "r²SCAN", "starting_structure": "a calculated one from the Alexandria database"}, "values": {"sites": {"Ba": {"Vzz_1e21_V_per_m2": -10.4, "asymmetry": 0.28, "Vzz_axis": "at 25° to its shortest bond (to Ni)", "isotope": "137Ba", "quadrupole_coupling_size_MHz": 59.3, "highest_NQR_line_MHz": 30.1}, "Ni": {"Vzz_1e21_V_per_m2": -2.17, "asymmetry": 0.9, "isotope": "61Ni", "quadrupole_coupling_size_MHz": 8.49, "highest_NQR_line_MHz": 4.79}, "Sn": {"Vzz_1e21_V_per_m2": 17.3, "asymmetry": 0.11}}}, "ground_state": {"method": "r²SCAN", "program": "our DFT code", "energy_above_hull_meV_per_atom": 37, "magnetic_order": "none"}, "notes_on_the_results": {"notes": ["At Ni and Sn, a coarser mesh of k-points may change the gradient by up to a quarter, or by 0.04 × 10²¹ V/m² where it is small.", "Where the asymmetry is near 1, Vzz's sign and axis say little."]}, "run_times": {"this_property": ["Our DFT code, r²SCAN single point with electric field gradients, 2 runs (5 atoms): 17 s (1,600 k-points) and 31 s (3,456 k-points) on 16 vCPUs (AMD EPYC)."]}}